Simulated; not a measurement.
{"formula": "SrZrSi2O7", "space_group": "C2", "property": "orbital make-up of the electronic states", "method": {"name": "r²SCAN, with Löwdin's projections of the states", "program": "our DFT code", "known_error": "In our tests on 61 crystals, our DFT code and VASP agreed within 0.05 eV on a centre and 1 point on a share nine times in ten, but another choice of orbitals often changes a share by 10 to 60% of itself, and typically moves a centre by 0.1 eV, or by 0.3 for an early metal's d and 0.7 for a metal's p."}, "notes": ["Our DFT code projects the states on free atoms' orbitals, made orthogonal by Löwdin's method, and our own script averages over energy, so counts and shares are approximate.", "A shell's centre is the mean energy of the middle 80% of its filled states, over all its element's atoms, and its marks are the means around their 10% and 90% points. Its count includes its share of the bonds, so a formally empty shell has one too.", "What a shell has below the lowest energy that is counted, as in the 2s bands of N, O and F, is left out, so its count can be short.", "Energies are from the valence-band top, and states are counted down to −12 eV. A shell may have gaps between its marks, so its centre is a mean and needn't be a level. Weight in a distant band can pull a mark far out, and the centre too.", "The shares of the highest filled and the lowest empty state are means over any states that are degenerate with them. Those within 0.3 eV can differ, since a flatter band nearby can outweigh that state.", "The rest of the states lies in shells that aren't named, such as most elements' outer s, or in no orbital, as between the atoms. Most metals' empty p shells aren't projected on, so their neighbours' counts and shares take in part of that weight.", "The empty d shell of Sr is projected on for the shares, and not for the counts.", "The d shell of Sr is wide enough to take in part of the neighbours' states, so its weight in the filled states can be too high.", "The remaining notes are on the crystal's structure and ground state.", "The gap in r²SCAN is typically 20 to 30% too narrow, by our tests."], "caution": "The crystal's structure or ground state is in some doubt; see the notes after the results.", "structure": {"cell": {"a": 7.035, "b": 8.757, "c": 4.685, "beta": 100.1}, "sites": [["Sr", "2a", 0, 0, 0], ["Zr", "2a", 0, 0.5996, 0], ["Si", "4c", 0.2095, 0.2761, 0.4257], ["O", "2b", 0, 0.2129, 0.5], ["O", "4c", 0.1364, 0.7808, 0.277], ["O", "4c", 0.1757, 0.4363, 0.2463], ["O", "4c", 0.223, 0.644, 0.7803]], "relaxed_in": "r²SCAN", "starting_structure": "a calculated one from the Alexandria database"}, "values": {"filled_shells": {"Zr 4d": {"electrons_per_atom": 1.7, "centre_eV": -3.19, "lower_mark_eV": -5.2, "upper_mark_eV": -1.1}, "Si 3p": {"electrons_per_atom": 0.9, "centre_eV": -3.93, "lower_mark_eV": -5.7, "upper_mark_eV": -1.9}, "O 2p": {"electrons_per_atom": 5.1, "centre_eV": -2.27, "lower_mark_eV": -5.1, "upper_mark_eV": -0.4}}, "shares_within_0.3_eV_of_the_valence_band_top_percent": {"O 2p": 96, "Sr 4d": 1, "Zr 4d": 1, "Si 3p": 1, "the rest": 2}, "shares_within_0.3_eV_of_the_conduction_band_bottom_percent": {"Zr 4d": 79, "O 2p": 11, "Sr 4d": 3, "Si 3p": 3, "the rest": 5}, "shares_of_the_highest_filled_state_percent": {"O 2p": 98, "Si 3p": 1, "the rest": 1}, "shares_of_the_lowest_empty_state_percent": {"Zr 4d": 77, "O 2p": 9, "Sr 4d": 8, "Si 3p": 1, "the rest": 5}}, "ground_state": {"method": "r²SCAN", "program": "our DFT code", "energy_above_hull_meV_per_atom": 30, "magnetic_order": "none"}, "notes_on_the_results": {"notes": ["The remaining notes are on the crystal's structure and ground state.", "Another structure of this formula, a measured one (COD 2009819) in space group P2_1/c, lies 21 meV per atom below the crystal."]}, "run_times": {"this_property": ["Our DFT code, r²SCAN single point with density of states, 2 runs (11 atoms, 150 k-points, 1,200-point k-mesh for the density of states): 27 s each on 16 vCPUs (AMD EPYC).", "Of these, the runs added for the analysis of the shells (methods run: r²SCAN) used 7.2 vCPU-minutes.", "Of these, the runs added for the analysis of the band edges (methods run: r²SCAN) used 7.2 vCPU-minutes.", "A calculation may also rest on runs that weren't added for it."]}}